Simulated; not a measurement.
{"formula": "CdGeAs2", "space_group": "I-42d", "property": "sound speeds, the Debye temperature, and rough estimates of the thermal conductivity", "method": {"name": "Christoffel's equation for sound, starting from the crystal as relaxed in r²SCAN+rVV10", "program": "dft", "run_in": "r²SCAN+rVV10", "by_quantity": ["Debye temperature, longitudinal speed of sound, transverse speed of sound: r²SCAN+rVV10, from the elastic constants"], "in_general": "The elastic constants, from strained cells in the ground state's own method, give the speeds and the Debye temperature. Cahill's model gives the conductivity of a glass, and Slack's formula a rough one for the crystal, with no scattering calculated and the anharmonicity guessed from Poisson's ratio. In our test on 51 measured crystals, with r²SCAN's elastic constants, Slack's was typically off by a factor of 2.6, either way. The ground state's own program gives the stresses. Our own scripts fit the elastic constants to them, and apply the published formulas."}, "structure": {"cell": {"a": 5.956, "c": 11.243}, "sites": [["Cd", "4a", 0, 0, 0], ["Ge", "4b", 0, 0, 0.5], ["As", "8d", 0.2784, 0.25, 0.125]], "relaxed_in": "r²SCAN+rVV10", "starting_structure": "a calculated one from the Materials Project"}, "values": {"longitudinal_sound_speed_of_a_polycrystal_in_km/s": 4.34, "shear_sound_speed_of_a_polycrystal_in_km/s": 2.35, "Debye_mean_of_the_sound_speeds_in_km/s": 2.6, "highest_sound_speed_in_any_direction_in_km/s": 4.63, "lowest_sound_speed_in_any_direction_in_km/s": 1.83, "acoustic_impedance_of_a_polycrystal_in_MRayl": 24.2, "Debye_temperature_from_the_elastic_constants_in_K": 265, "least_lattice_thermal_conductivity_at_300_K_by_Cahill's_model_in_W/(m_K)": 0.56, "lattice_thermal_conductivity_at_300_K_by_Slack's_formula_in_W/(m_K)": 4.0}, "notes_on_the_results": {"notes": ["Sound, from the elastic constants by the DFT code's r²SCAN+rVV10: in a polycrystal 4.34 km/s lengthwise and 2.35 in shear, from a bulk modulus of 64.1 GPa, a shear modulus of 30.9 GPa and a density of 5.58 g/cm³. Its acoustic impedance is 24.2 MRayl.", "The three waves' speeds in km/s are 4.12, 2.76 and 2.67 along a; 3.86, 2.76 and 2.76 along c. Over all directions they range from 1.83 to 4.63.", "Debye temperature: 265 K, from a mean speed of 2.60 km/s, which is over the single crystal's directions and weights the slowest waves most.", "Cahill's model gives 0.56 W/(m K) at 300 K for the conductivity that its lattice would have as a glass, which is roughly the least that it could have.", "Slack's formula gives 4 W/(m K) at 300 K, for 8 atoms in the primitive cell and a Grüneisen parameter of 1.73, which is only guessed from Poisson's ratio, 0.29. No scattering of phonons was calculated."]}, "run_times": {"this_calculation": ["r²SCAN+rVV10 relaxation in a fixed cell for the elastic constants, 4 runs (8 atoms, 12×12×12 k-mesh): from 95 s to 5.5 min (both of those: 4 steps) on 16 vCPUs, summing to 12 min."]}}